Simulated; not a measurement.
{"property": "migration barrier, by several methods", "host": "ZnO", "host_structure": "wurtzite", "defect": "interstitial P", "charge": 3, "unpaired_electrons": 0, "definition": "The highest point of the lowest path that was found on which the guest can travel without end in at least one direction, counted from the defect's lowest form (a form is a relaxed local minimum), at a fixed charge and spin. As for diffusion in equilibrium, the path needn't pass through that form, though a guest that starts there has to get out of it first. The guest may take a host atom's site while that atom stays beside it (within 3.3 Å for the lowest form, unless the path has a lower one, and about 4.7 Å on the way, or 0.3 Å more in the larger cell). It leaves out the energy to form the defect, and any trapping at others. That path is r²SCAN's, for travel within the (0 0 1) plane. A rough first look in r²SCAN tried the charges +5, +3, +1 and −1. This one was taken as the lowest of those over part of the gap. It needn't be the stable one at a given Fermi level.", "in_every_method": "The structures are r²SCAN's, in fixed supercells on the host's r²SCAN lattice, and the other methods' values are at those. A method shares the doubts of those that it builds on. There is no zero-point, thermal or spin–orbit term, and the two functionals have no added dispersion term. The values are for supercells with no spin polarisation, and a state with opposite moments on two parts of the defect can be lower. A charged cell has a uniform background, and no correction, which would nearly cancel in a barrier.", "check_against_measurements": "The only measured barriers of interstitials in oxides were of H, Li and He in TiO₂, SnO₂ and In₂O₃. The methods agreed far better with each other than with those. The search can miss a lower form or path, which no later method would mend, and a measured barrier can include trapping or be along a harder direction.", "methods": [{"method": "r²SCAN", "program": "dft", "how": "Plane-wave PAW DFT, on the host's r²SCAN lattice, with the supercell fixed and all atoms free. Forms were relaxed from many starts and joined by climbing-image elastic bands, in r²SCAN at 420 eV, in 96 sites with one mean-value k-point. The search then went on from its low forms and hops in 300 sites with one mean-value k-point. In all it took 173 relaxations and 159 bands in r²SCAN. r²SCAN's barrier is from single points on the deciding structures, at 520 eV with 2×2×2 k-points. Those runs were made earlier, and aren't among the times below.", "known_error": "It missed 5 measured barriers in oxides by 0.42 eV on average (at worst 1.16 too low).", "doubts": ["Some of these results are doubtful; see the notes after them."], "barrier_eV": 1.37, "notes_on_the_results": {"doubts": ["In r²SCAN a form with the displaced host atom further from the guest, or the host further rearranged, lies up to 0.3 eV below the lowest compact form. It isn't the zero here, so the barrier may be too low by that much, or the defect may break up before it travels.", "At the lowest form or the saddle a carrier is only weakly bound, and spreads over much of the supercell."]}}, {"method": "HSE06", "program": "dft", "how": "r²SCAN's value, plus the change from r²SCAN to HSE06 in self-consistent single points, in 96 sites at 520 eV with one mean-value k-point.", "known_error": "It missed 5 measured barriers in oxides by 0.44 eV on average (at worst 1.17 too low).", "barrier_eV": 1.37}, {"method": "RPA+ on r²SCAN's orbitals", "program": "dft", "how": "r²SCAN's value, plus the change from r²SCAN to exact exchange with random-phase correlation and a local short-range correction, evaluated once on r²SCAN's orbitals. That is for the whole cell of 96 sites at 500 eV, without the cores' correlation, at the one k-point (0, 0, 0).", "known_error": "It missed 5 measured barriers in oxides by 0.47 eV on average (at worst 1.16 too low). Another k-point moved its change by up to 0.24 eV in a test with a small gap, and by 0.03 or less in four others.", "why_null": "r²SCAN's own value at that k-point differs by 1.52 eV from that with the cell's usual sampling, so its electronic state differs there, or the defect's levels disperse too widely for one k-point.", "barrier_eV": null, "each_run_with_its_scf": ["28.7 minutes on 32 vCPUs, with 28 GiB", "34.0 minutes on 32 vCPUs, with 28 GiB"]}, {"method": "RPA+ on HSE06's orbitals", "program": "dft", "how": "HSE06's value, plus the change from HSE06 to exact exchange with random-phase correlation and a local short-range correction, evaluated once on HSE06's orbitals. That is for the whole cell of 96 sites at 500 eV, without the cores' correlation, at the one k-point (½, ½, 0).", "known_error": "It missed 5 measured barriers in oxides by 0.47 eV on average (at worst 1.16 too low). Other k-points moved its change by up to 0.05 eV in five hops in Si and Ge.", "why_null": "HSE06's own value at that k-point differs by 1.54 eV from that with the cell's usual sampling, so its electronic state differs there, or the defect's levels disperse too widely for one k-point.", "barrier_eV": null, "each_run_with_its_scf": ["51.9 minutes on 32 vCPUs, with 37 GiB", "38.0 minutes on 32 vCPUs, with 37 GiB"]}, {"method": "CCSD(T) embedded in RPA+", "program": "dft", "how": "The value in RPA+ on HSE06's orbitals, plus the change when coupled cluster with singles, doubles and perturbative triples replaces it for a region around the defect, in the same cell and at the same k-point. It keeps about 8 to 11 virtual natural orbitals for each occupied one, with an MP2 correction for more. The rest of the crystal stays in RPA+.", "known_error": "It missed 5 measured barriers in oxides by 0.46 eV on average (at worst 1.13 too low). A larger region or more virtual orbitals moved it by up to 0.03 eV in five simple closed-shell hops.", "why_null": "It wasn't run, since a region of whole shells, with all the nearest neighbours of the atoms that change, would have over about 48 occupied orbitals, the limit that was set for these machines' memory.", "barrier_eV": null}], "warnings_in_those_runs": {"gap_may_close": "In an SCF for embedding: The band gap may be spurious or overestimated because this calculation uses exact exchange with too few k-points."}, "structures": {"about": "r²SCAN's places in the smaller cell, in Å, of the atoms near the change, at the minimum and then at the saddle, where like atoms are paired by nearness. The saddle needn't lie beside the minimum, so the arrows needn't show a single hop, and an atom's periodic image may be nearer to the guest than the place that is shown.", "unit_cell_ang": [[3.235, 0.0, 0.0], [-1.618, 2.802, 0.0], [0.0, 0.0, 5.211]], "supercell_ang": [[0.0, 0.0, 10.422], [0.0, 11.207, 0.0], [-9.705, -5.603, 0.0]], "atoms": ["P 0.00 0.00 0.00 → 0.22 -0.49 0.36", "O -1.30 -0.73 -0.50 → -2.21 -1.07 -1.16", "Zn -1.84 0.57 -1.96 → -1.26 0.52 -1.27", "O 0.01 0.00 1.56 → 0.34 0.06 1.78", "O 1.25 -0.73 -0.59 → 1.52 -0.80 -0.40", "O -0.07 1.46 -0.55 → -0.13 1.97 -0.91", "Zn -1.68 -2.85 -0.15 → -1.75 -2.75 -0.26", "Zn -3.65 0.13 0.08 → -3.61 -0.05 -0.16", "Zn -1.75 -1.17 -3.77 → -1.96 -1.11 -3.15", "O -3.25 0.07 -3.38 → -3.43 0.07 -3.54", "O -3.18 1.76 -0.93 → -3.18 1.79 -0.86", "O -0.25 0.08 -3.33 → -0.24 0.05 -3.28", "Zn -3.52 2.09 -2.99 → -3.35 1.90 -2.87", "Zn 0.00 2.03 -3.21 → -0.03 2.07 -2.98", "O -1.74 2.80 -3.41 → -1.73 2.83 -3.46", "Zn -1.81 2.91 -0.09 → -1.72 2.97 -0.14", "Zn 1.52 -2.89 -0.17 → 1.58 -3.00 -0.11", "O -3.29 -3.67 -0.84 → -3.35 -3.74 -0.84", "O -4.94 -0.90 -0.84 → -5.12 -0.95 -0.89", "Zn 1.70 -1.00 2.47 → 1.92 -1.04 2.69", "O 1.56 -2.78 1.75 → 1.58 -2.76 1.83", "O -1.72 -3.01 -3.58 → -1.71 -2.94 -3.53", "Zn -1.79 -1.01 2.52 → -1.96 -1.07 2.54", "O -1.67 -2.78 1.80 → -1.67 -2.77 1.72", "Zn -0.05 2.03 2.47 → -0.01 2.07 2.50", "Zn 3.25 0.09 -0.16 → 3.38 0.09 -0.08", "O -0.09 -3.71 -0.85 → -0.09 -3.66 -0.82", "O -3.31 0.03 1.93 → -3.32 0.01 1.77", "Zn -4.94 -0.89 -2.82 → -5.00 -0.91 -2.85", "Zn 1.62 2.84 -0.16 → 1.54 2.82 -0.21"]}, "run_times": ["r²SCAN single point, in the DFT code, 2 runs (97 atoms): 13 to 14 s each on 16 vCPUs (AMD EPYC).", "HSE06 single point, in the DFT code, 2 runs (97 atoms): 65 to 76 s each on 16 vCPUs (AMD EPYC).", "RPA+ single point on r²SCAN's orbitals, in the DFT code, 6 runs (97 atoms): 1,725 to 2,237 s each on 32 vCPUs (AMD EPYC).", "RPA+ single point on HSE06's orbitals, in the DFT code, 2 runs (97 atoms): 2,279 to 3,116 s each on 32 vCPUs (AMD EPYC)."]}